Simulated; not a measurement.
{"formula": "Sr2IrNbO6", "space_group": "C2/m", "property": "electric field gradients and quadrupole couplings", "method": {"name": "r²SCAN", "program": "dft", "known_error": "These runs use's own PAW data, which differ from the ground state's."}, "notes": ["The gradients are for atoms at rest. Vzz is the tensor's principal value of largest size. A coupling is the size of eQVzz/h, for the isotope's tabulated quadrupole moment Q (Stone, IAEA, INDC(NDS)-0833, 2021). A site's number counts its element's sites in the structure's order.", "Spin–orbit coupling is left out, which can move the gradients at and beside Ir. In our tests it moved some heavy elements' by next to nothing, and Bi's in Bi₂Se₃ by over half.", "The remaining notes are on the crystal's structure and ground state.", "In our tests on compounds of Rh, Ir, Pd, Pt or Au with oxygen or a halogen, the gap in r²SCAN was typically 30 to 50% narrower than HSE06's, which may itself be too wide.", "With spin–orbit coupling a gap in r²SCAN is usually too narrow, so it needn't be nearer the real one than the gap without."], "structure": {"cell": {"a": 9.752, "b": 5.603, "c": 5.676, "beta": 125.58}, "sites": [["Sr", "4i", 0.2512, 0, 0.7482], ["Ir", "2a", 0, 0, 0], ["Nb", "2d", 0, 0.5, 0.5], ["O", "4i", 0.2538, 0, 0.1992], ["O", "8j", 0.0286, 0.2524, 0.2833]], "relaxed_in": "r²SCAN", "starting_structure": "a calculated one, made by putting other elements into a structure from the Materials Project or the Crystallography Open Database and relaxing it with the learned potential PET-OMat"}, "values": {"sites": {"Sr": {"Vzz_1e21_V_per_m2": -2.41, "asymmetry": 0.58, "isotope": "87Sr", "quadrupole_coupling_size_MHz": 17.8, "highest_NQR_line_MHz": 2.88}, "Ir": {"Vzz_1e21_V_per_m2": -0.64, "asymmetry": 0.39, "Vzz_axis": "towards a neighbouring O", "isotope": "191Ir", "quadrupole_coupling_size_MHz": 12.6, "highest_NQR_line_MHz": 6.45}, "Nb": {"Vzz_1e21_V_per_m2": 0.68, "asymmetry": 0.17, "isotope": "93Nb", "quadrupole_coupling_size_MHz": 5.27, "highest_NQR_line_MHz": 0.877}, "O1": {"Vzz_1e21_V_per_m2": 7.45, "asymmetry": 0.18, "isotope": "17O", "quadrupole_coupling_size_MHz": 4.61, "highest_NQR_line_MHz": 1.37}, "O2": {"Vzz_1e21_V_per_m2": 7.38, "asymmetry": 0.02, "isotope": "17O", "quadrupole_coupling_size_MHz": 4.57, "highest_NQR_line_MHz": 1.37}}}, "ground_state": {"method": "r²SCAN", "program": "dft", "energy_above_hull_meV_per_atom": 4, "magnetic_order": "none"}, "notes_on_the_results": {"notes": ["By Löwdin's projections in the DFT code, Ir's d orbitals hold 7.26 electrons, and dxy + dx²−y² − (dxz + dyz)/2 − dz² is −0.01, with z along the axis of Vzz. These counts move charge from anions to cations, so they compare only between sites with like neighbours, and to about 0.03 electron. A positive imbalance makes Vzz more positive, but uneven p orbitals, which aren't counted, often outweigh it.", "The gradient at Ir is less sure than the known error says."]}, "run_times": {"this_property": ["r²SCAN single point with electric field gradients (10 atoms, 300 k-points): 12 s on 4 vCPUs (Intel Xeon).", "r²SCAN single point (10 atoms, 300 k-points): 19 s on 4 vCPUs (AMD EPYC).", "Together these used 2.1 vCPU-minutes."]}}